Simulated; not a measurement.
{"formula": "Ca2AlTaO6", "space_group": "C2/m", "property": "spin–orbit splittings at the band edges", "method": {"name": "r²SCAN with spin–orbit coupling", "program": "dft", "known_error": "In our tests on 11 semiconductors with no atom heavier than tellurium, r²SCAN's split-off energies were typically 5% under the measured ones (in Carrier and Wei, arXiv:cond-mat/0403409), while its gaps are usually too narrow, and its spin splittings have had only one test against measurement (Sakano et al., arXiv:1205.3005)."}, "notes": ["The bands, and so the gap, were made self-consistent with spin–orbit coupling, with no atom moved.", "The crystal has an inversion, which with time reversal keeps every level twofold, so no band's spins are split.", "Coordinates of k are in the reciprocal axes of the conventional cell.", "The remaining notes are on the crystal's structure and ground state.", "In a wide-gap oxide of Ti, V, Nb, Ta, Mo or W, the gap in r²SCAN is typically 0 to 15% below the measured edge of absorption, by our tests."], "structure": {"cell": {"a": 9.302, "b": 5.403, "c": 5.409, "beta": 125.27}, "sites": [["Ca", "4i", 0.2512, 0, 0.7617], ["Al", "2a", 0, 0, 0], ["Ta", "2d", 0, 0.5, 0.5], ["O", "4i", 0.2455, 0, 0.3241], ["O", "8j", 0.042, 0.2453, 0.7973]], "relaxed_in": "r²SCAN", "starting_structure": "a calculated one from the Open Quantum Materials Database"}, "values": {"r²SCAN_gap_without_the_coupling_eV": 4.45, "r²SCAN_gap_with_the_coupling_eV": 4.4, "valence_top_at": "zone-boundary point k = (1, 0, 0)", "conduction_bottom_at": "Γ", "valence_spin_splitting_meV": 0, "valence_spin_splitting_coefficient_α_eV_Å": 0, "conduction_spin_splitting_meV": 0, "conduction_spin_splitting_coefficient_α_eV_Å": 0}, "ground_state": {"method": "r²SCAN", "program": "dft", "energy_above_hull_meV_per_atom": 9, "magnetic_order": "none"}, "notes_on_the_results": {"notes": ["Without the coupling, the conduction edge at Γ has three levels within 312 meV. With it, the second pair of levels there lies 193 meV higher than the first, and the third 515 meV higher. The closest fit to one threefold level has a split-off energy of 359 meV, with the reverse of the coupling's sign in p orbitals. That doesn't count as a value, since levels so far apart may be unrelated, and fit by chance.", "Without the coupling, the valence edge isn't a threefold level that lies clear of the other bands, so it gets no split-off energy.", "The remaining notes are on the crystal's structure and ground state.", "The crystal lies 9 meV per atom above another structure of this formula, one from OQMD in space group P2_1/c."]}, "run_times": {"this_property": ["r²SCAN+SOC single point with band energies (10 atoms, 72 k-points, with a search for the band edges over many further k-points): 12 s on 16 vCPUs (AMD EPYC)."]}}